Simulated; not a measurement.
{"formula": "LiGdS2", "space_group": "R-3m", "property": "magnetic ground state among collinear orders", "method": {"name": "r²SCAN", "program": "dft", "known_error": "On compounds whose moments are Gd's in our tests, it told rightly whether a magnet has a net moment or is an antiferromagnet in 74 of 88, and gave a net moment to 14 of the 68 antiferromagnets. Its competing phases and elements may have used any of our builds. Put on one zero, their energies agreed within 0.13 meV per atom in nine of ten, but about one magnetic run in fifty ended in another state."}, "notes": ["The moments are spins alone, and a site's is that within a sphere whose radius is about 0.4 of its atom's shortest bond.", "The gap in r²SCAN is typically 20 to 30% too narrow, by our tests.", "The nearest spins form triangles, whose three spins can't all be opposed. So a non-collinear order, which this search leaves out, may be lower."], "caution": "Some of these results are doubtful; see the notes after them.", "values": {"magnetic_order": "antiferromagnetic", "kind_of_order_is_decided_in_this_method": true, "net_moment_μB_per_formula_unit": 0.0, "site_moments_μB": {"Gd": [6.96, -6.96]}, "list_of_orders": [{"order": "the ground state's order (spins opposed in 2/3 of the Gd–Gd pairs at 3.96 Å, 2/3 at 6.59 Å and 2/3 at 6.85 Å)", "energy_meV_per_magnetic_atom": -1.7}, {"order": "spins opposed in 2/3 of the Gd–Gd pairs at 3.96 Å, 2/3 at 6.59 Å and 1/3 at 6.85 Å", "energy_meV_per_magnetic_atom": -1.7}, {"order": "spins opposed in 2/3 of the Gd–Gd pairs at 3.96 Å, 1/3 at 6.59 Å and 2/3 at 6.85 Å", "energy_meV_per_magnetic_atom": -1.7}, {"order": "spins opposed in 2/3 of the Gd–Gd pairs at 3.96 Å, 1/3 at 6.59 Å and 1/3 at 6.85 Å", "energy_meV_per_magnetic_atom": -1.7}, {"order": "parallel spins", "energy_meV_per_magnetic_atom": 0}]}, "structure": {"cell": {"a": 3.955, "c": 18.542}, "sites": [["Li", "3a", 0, 0, 0], ["Gd", "3b", 0, 0, 0.5], ["S", "6c", 0, 0, 0.2504]], "relaxed_in": "r²SCAN", "starting_structure": "a calculated one from the Materials Project"}, "ground_state": {"method": "r²SCAN", "program": "dft", "energy_above_hull_meV_per_atom": 0}, "notes_on_the_results": {"notes": ["By their coarse meshes of k-points, the list's energies can be several meV off.", "Spins are opposed in 2/3 of the Gd–Gd pairs at 3.96 Å. The spins form alternating (012) layers, 3.2 Å apart.", "This is the lowest state found from six collinear starts. The list's distances and energies, per Gd, are from rougher runs with fewer k-points, on the structure relaxed from parallel spins. With the full k-points, and relaxed only where that promised a gain, this state lies 1.6 meV per Gd below parallel spins. Relaxing this order promised next to no gain, so its structure is the one to which the parallel start relaxed. The list leaves out further states, from −0.2 up."]}}